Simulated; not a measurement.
{"formula": "Pa3Sb4", "space_group": "I-43d", "property": "electric field gradients and quadrupole couplings", "method": {"name": "r²SCAN+rVV10", "program": "dft", "known_error": "In our tests on 74 crystals, none a known magnet or with a U, 83 quadrupole couplings lay typically 10% from the measured ones, but small ones can be far off, and in four salts with nearly degenerate d orbitals Fe's Mössbauer splittings were mostly 1.6 to 3 times too large."}, "notes": ["The gradients are for atoms at rest. Vzz is the tensor's principal value of largest size. A coupling is the size of eQVzz/h, for the isotope's tabulated quadrupole moment Q (Stone, IAEA, INDC(NDS)-0833, 2021).", "Spin–orbit coupling is left out, which can move the gradients at and beside Pa and Sb. In our tests it moved some heavy elements' by next to nothing, and Bi's in Bi₂Se₃ by over half.", "The gradients are those of the magnetic state, whose order, uneven filling of the orbitals or slight distortion can give a site a gradient or an asymmetry that the structure's symmetry forbids. Where it makes a site's atoms differ, the largest is given. An NQR line leaves out the hyperfine field of that order, which would split it.", "The remaining notes are on the crystal's structure and ground state.", "Few compounds of Pa have been made, so a missing competing phase is likelier than usual.", "A partly filled 5f shell has several states in r²SCAN, and a calculation can end in one that is up to 0.1 eV per atom above the lowest, with another gap and another ranking of the magnetic orders. In our tests, r²SCAN's volumes for metals with moments on uranium, plutonium or americium ran from 6% too small to 15% too large.", "The ground state's moments on protactinium are the spins alone, without the orbital moments that spin–orbit coupling brings. The real moments on protactinium, and their order, may be quite different, and in many such metals they vanish.", "DFT can miss strong correlation in the 5f bands of protactinium, so the real states at the Fermi level may be quite different.", "r²SCAN+rVV10 can give a metal moments that are too large, or that the real one lacks, and can choose the wrong order."], "caution": "The crystal's structure or ground state is in some doubt; see the notes after the results.", "structure": {"cell": {"a": 9.157}, "sites": [["Pa", "12a", 0.375, 0, 0.25], ["Sb", "16c", 0.0793, 0.0793, 0.0793]], "relaxed_in": "r²SCAN+rVV10", "starting_structure": "a calculated one from the Materials Project"}, "values": {"sites": {"Pa": {"Vzz_1e21_V_per_m2": null}, "Sb": {"Vzz_1e21_V_per_m2": -3.62, "asymmetry": 0.0, "Vzz_axis": "along ⟨111⟩", "isotope": "121Sb", "quadrupole_coupling_size_MHz": 47.5, "highest_NQR_line_MHz": 14.3}}}, "ground_state": {"method": "r²SCAN+rVV10", "program": "dft", "energy_above_hull_meV_per_atom": 0, "magnetic_order": "ferromagnetic"}, "notes_on_the_results": {"notes": ["In 10²¹ V/m², Vzz comes out as −4.17 (asymmetry 0.00) at Pa. That isn't given as a value, since the f shell may be partly filled, and this calculation can't be relied on for which of its orbitals are filled.", "Among the atoms of Sb, Vzz lies along 4 different directions.", "By Löwdin's projections, Sb's p orbital along the axis of Vzz holds 1.15 electrons, and the two across it 1.13 each on average. These counts move charge from anions to cations, so they compare only between sites with like neighbours, and to about 0.03 electron. In our tests an imbalance of under 0.2 electron followed the gradient poorly.", "The remaining notes are on the crystal's structure and ground state.", "Spin–orbit coupling takes the ground state's density of states at the Fermi level from 1.41 to 1.78 per eV per atom. So large a change may come from a sharp peak, and is then unreliable."]}, "run_times": {"this_property": ["r²SCAN+rVV10 single point with electric field gradients, 2 runs (14 atoms, spin-polarised): 76 s (7×7×7 k-mesh) and 2.6 min (8×8×8 k-mesh) on 16 vCPUs (AMD EPYC).", "r²SCAN+rVV10 single point (14 atoms, 256 k-points, spin-polarised): 1.8 min on 16 vCPUs (AMD EPYC).", "Together these used 91 vCPU-minutes."]}}